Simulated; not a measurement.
{"formula": "BaMgTe2O7", "space_group": "Ama2", "property": "point defect", "of": {"defect": "Ba vacancy"}, "method": {"name": "r²SCAN supercell at one k-point, searched from several starting structures in PBEsol, corrected for its size, and set against HSE06's band edges", "program": "VASP 6.6.1, with our DFT code for the band edges and the permittivity, and pydefect 0.10.1 for the correction"}, "notes": ["Charges from +2 to −2 were calculated, in a supercell of 88 atoms whose images lie 10.1 Å apart. There, at one mean-value k-point, away from Γ, VASP relaxed 21 defect structures with PBEsol, and then, with r²SCAN, the best at each charge that the defect held. A relaxation stops, often at its first step in the second functional, once it is predicted to gain under 4 meV more in the first or 8 meV in the second, and that gain is counted. One that runs out of steps may have up to 50 meV left. The size correction (after Kumagai and Oba) uses a static permittivity of 9.1 to 18.9 by axis.", "Only the nearest neighbours are listed, so longer bonds may be left out.", "The remaining notes are on the crystal's structure and ground state.", "The gap in r²SCAN is typically 20 to 30% too narrow, by our tests."], "caution": "Some of these results are doubtful; see the notes after them.", "values": {"stable_charges": null, "transition_levels": null, "formation_energy_with_fermi_level_at_valence_band_top_eV": null, "formation_energy_with_fermi_level_in_mid_gap_eV": null}, "structure": {"cell": {"a": 5.579, "b": 15.279, "c": 7.324}, "sites": [["Ba", "4b", 0.25, 0.2088, 0], ["Mg", "4b", 0.25, 0.1175, 0.4856], ["Te", "4b", 0.25, 0.4221, 0.7383], ["Te", "4b", 0.25, 0.4263, 0.2553], ["O", "4a", 0, 0, 0.125], ["O", "4b", 0.25, 0.364, 0.4975], ["O", "4b", 0.25, 0.4857, 0.9641], ["O", "8c", 0.0057, 0.1439, 0.6879], ["O", "8c", 0.0061, 0.3444, 0.8089]], "relaxed_in": "r²SCAN", "starting_structure": "a measured one from the Crystallography Open Database"}, "ground_state": {"method": "r²SCAN", "program": "our DFT code", "energy_above_hull_meV_per_atom": 0, "magnetic_order": "none"}, "notes_on_the_results": {"notes": ["The band edges are HSE06's, by our DFT code, 3.8 eV apart. Aligned by the mean electrostatic potential, HSE06's valence-band top lies 0.85 eV below r²SCAN's, and its conduction-band bottom 0.30 eV above r²SCAN's, whose gap is 2.66 eV with the supercell's settings. These values leave out spin–orbit coupling, which hardly changes the ground state's gap. Unless it is said below, a deep level stays put while those edges move, so its depth changes by that edge's shift.", "The defect's levels aren't settled, since at a charge of +2 the whole cell rearranged. Started from the same rearrangement, the perfect supercell gains nothing that matters in PBEsol, so the rearrangement is the defect's own, and reaches too far for this cell.", "The study goes on without counting those runs of the defect, so none of the numbers below is settled. As the Fermi level rises through the gap, the defect's charge goes from 0 to −2. (0/−2) isn't settled: at a charge of −1, its hole might trap itself in so polar a crystal, and no distortion that would trap it was calculated. Whatever that state's energy, the charges 0 and −2 cross 0.54 eV above the valence-band top and 3.27 eV below the conduction-band bottom. The charge of 0 may not be stable at all, since the state at a charge of −1 may lie lower. But one of the defect's orbitals is on the border between those that move with their band edge and those that don't, which leaves its donor level unsettled.", "At a charge of 0, one O atom nearby moves 1.2 Å, and then has 1 O at 1.50 Å. At a charge of −2, its 10 nearest O (at first 2.80 to 3.00 Å away) move about 0.1 Å outwards.", "Formation energy, not settled: 3.48 eV with the Fermi level in mid-gap (6.20 eV at the valence-band top and −0.34 eV at the conduction-band bottom), under the conditions of growth that favour the defect most, with a chemical potential, counted from the element at 0 K, of −6.37 eV for Ba, in equilibrium with O₂ gas at 1000 K and 1 bar, solid BaTe₂O₆ from the Materials Project and solid Mg₂Te₃O₈ from the Materials Project. Under the conditions that favour it least, it costs 0.60 eV more. Where the energy is below zero, the defect would form until it had moved the Fermi level.", "At a charge of +2 and +1 at least one starting structure didn't settle, or rearranged the whole cell, and is left out.", "These further numbers aren't settled. A state at a charge of −1 isn't counted, since a carrier might trap itself more deeply. Another state at a charge of +2 isn't counted, since the whole cell rearranged. If they are counted, then by r²SCAN's own states, at +2, +1, 0, −1 and −2, the metastable (−1/−2) lies 0.29 eV above the valence-band top, and (+2/−2) lies 0.79 eV above the valence-band top. A carrier in a wide orbital is counted from its band edge there, and moves with it from r²SCAN to HSE06. The energy of so spread a hole depends on the cell. At its one k-point, the perfect crystal's highest filled level lies 0.22 eV below the valence-band top."], "on_the_method": {"known_error": "This sort of defect wasn't checked systematically, but donors' levels deeper than 0.1 eV were 0.4 eV from measured ones on average, and anion vacancies' 0.6 eV; formation energies were 0.5 eV off for Schottky and Frenkel pairs, nearly all in halides, and a like calculation of neutral oxygen vacancies was 0.8 eV off."}}, "run_times": {"this_property": ["Our DFT code, r²SCAN single point (22 atoms, 36 k-points): 17 s on 4 vCPUs (AMD EPYC).", "Our DFT code, HSE06 single point with band energies (22 atoms, 36 k-points, bands at 1 k-point): 2.0 min on 16 vCPUs (AMD EPYC).", "Our DFT code, r²SCAN single point with band energies (22 atoms, 64 k-points, bands at 4 k-points): 23 s on 4 vCPUs (AMD EPYC).", "Our DFT code, r²SCAN DFPT Γ-point phonons, permittivity and Born charges with their ground state (22 atoms, 48 k-points, further k-points of its own for the field's response): 2.4 min on 16 vCPUs (AMD EPYC).", "pydefect, finite-size charge corrections, 20 runs: 2 to 4 s each on 4 vCPUs, summing to 52 s.", "Its runs, timed or not, include those on the perfect crystal, and any on an element, but not those behind its hull of competing phases."]}}